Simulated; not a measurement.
{"material": "PdSn on F-terminated diamond(110)", "family": "contacts to diamond", "design": {"semiconductor": "diamond", "face": "(110)", "contact": "PdSn", "termination": "F"}, "name": "PdSn on F-terminated diamond(110)", "semiconductor": "diamond", "semiconductor_face": "(110)", "contact": "PdSn", "contact_structure": "relaxed from COD 9008938", "contact_space_group": "Pnma", "spin": "none, so any magnetic order is left out", "terminating_element": "F", "segregated_element": null, "method": "Periodic cells of alternating semiconductor and contact, each with two interfaces and its own orientation of the contact, which takes the strain. The learned potential PET-MAD chose each cell's endings and arrangement. Our DFT code then relaxed all but the semiconductor's middle in r²SCAN (PAW, 480 eV). A barrier joins r²SCAN's Fermi level to the bulk's HSE06 band edges through the electrostatic potential in that middle, with spin–orbit coupling in the valence edge. It and the interface energy are means of the cell's two interfaces. The interface energy is against the bulk semiconductor and the strained contact, whose strain energy is the learned potential's, at the chemical potentials given, which are in the middle of any range that is left free, and against the pure element for any added atoms. That with no reservoir has each cell at the potentials that favour it least, of those that the two crystals allow. A relaxation has settled once its forces are under 0.12 eV/Å and the next step promises under 0.03 eV, or once they are under 0.35 eV/Å and two steps have gained under 0.03 eV.", "check_against_measurements": {"summary": "This method failed its comparison with measurements on such contacts. Against published hole barriers of 38 contacts on bare or terminated diamond, it was 0.62 eV off (root mean square), and 0.31 eV too high on average. The difference between two contacts or terminations was 0.66 eV off, which ties with the 0.67 eV of predicting none. Compounds and interface energies are unchecked. That comparison came before terminated faces were made to keep their order, and a rerun of most of those cases was no better. The calculated gap is 5.30 eV, against a measured 5.47 (as quoted by Baumann and Nemanich, Journal of Applied Physics 83, 2072, 1998). So these values are this method's, and aren't known to be a real contact's.", "properties": {}}, "notes": ["the interface energy includes the added atoms' binding, against their own gas or crystal, so it can be negative", "every interface is clean and at 0 K; the search lets the outer 3 to 4 Å of each crystal mix, which for a reactive metal can take up most or all of the contact, as that may be only 11 Å thick", "the search is short and can miss the lowest arrangement, and the barriers have no image lowering or band bending", "the k-mesh is shifted to leave out the zone's centre, so states at a band's very edge aren't sampled; a negative barrier means that the Fermi level lies in the band, and its size is rough", "VASP supplied the band edges' small steps from the k-mesh to the true extrema, and the spin–orbit shift", "each face has one terminating atom for each of its outer atoms, and the search favoured arrangements that keep that layer on it under the contact"], "electron_barrier_eV": 0.88, "hole_barrier_eV": 4.42, "hse06_band_gap_eV": 5.3, "interface_energy_J_per_m2": -3.77, "interface_energy_with_no_reservoir_J_per_m2": -3.6, "values_are": "means over the cells", "cells_without_a_result": 0, "barrier_standard_error_eV": 0.16, "barrier_standard_error_is": "from the 0.23 eV by which such a contact's cells usually scatter", "chemical_potentials_against_the_elements_eV": {"C": 0.0, "Pd": -0.57, "Sn": -0.57}, "cells": [{"contact_face": "(111)", "contact_strains_percent": [4.5, -2.6], "area_angstrom2": 53.8, "formula": "C168F24Pd18Sn20", "electron_barrier_eV": 0.88, "hole_barrier_eV": 4.41, "interface_energy_J_per_m2": -3.77, "k_mesh": [4, 4, 1], "largest_force_eV_per_angstrom": 0.106, "relaxation_settled": true, "thickest_mixed_layer_angstrom": 0.0, "contact_atoms": 38, "contact_atoms_over_3.6_angstrom_from_the_semiconductors": 38, "structure_from_the_learned_potential": {"lattice_angstrom": [[2.518, 7.121, 0.0], [-7.553, 0.0, 0.0], [2.356, 2.03, 36.618]], "species": ["Pd", "Sn", "Pd", "Pd", "Sn", "Pd", "Sn", "Pd", "Sn", "Sn", "F", "F", "F", "F", "F", "F", "F", "F", "F", "F", "F", "F", "C", "C", "C", "C", "C", "C", "C", "C", "C", "C", "C", "C", "C", "C", "C", "C", "C", "C", "C", "C", "C", "C", "C", "C", "C", "C", "C", "C", "C", "C", "C", "C", "C", "C", "C", "C", "C", "C", "C", "C", "C", "C", "C", "C", "C", "C", "C", "C", "C", "C", "C", "C", "C", "C", "C", "C", "C", "C", "C", "C", "C", "C", "C", "C", "C", "C", "C", "C", "C", "C", "C", "C", "C", "C", "C", "C", "C", "C", "C", "C", "C", "C", "C", "C", "C", "C", "C", "C", "C", "C", "C", "C", "C", "C", "C", "C", "C", "C", "C", "C", "C", "C", "C", "C", "C", "C", "C", "C", "C", "C", "C", "C", "C", "C", "C", "C", "C", "C", "C", "C", "C", "C", "C", "C", "C", "C", "C", "C", "C", "C", "C", "C", "C", "C", "C", "C", "C", "C", "C", "C", "C", "C", "C", "C", "C", "C", "C", "C", "C", "C", "C", "C", "C", "C", "C", "C", "C", "C", "C", "C", "C", "C", "C", "C", "C", "C", "C", "C", "F", "F", "F", "F", "F", "F", "F", "F", "F", "F", "F", "F", "Sn", "Sn", "Pd", "Sn", "Pd", "Sn", "Pd", "Pd", "Sn", "Pd", "Sn", "Sn", "Pd", "Sn", "Pd", "Pd", "Sn", "Pd", "Sn", "Sn", "Pd", "Sn", "Pd", "Pd", "Sn", "Pd", "Sn", "Sn"], "cartesian_positions_angstrom": [[0.506, 3.884, -15.188], [-1.806, 2.32, -14.973], [-0.098, 6.733, -13.953], [-3.166, 6.461, -13.718], [-4.057, 3.972, -12.855], [-6.329, 2.312, -12.782], [-0.334, 4.478, -12.521], [-1.85, 2.282, -12.379], [-0.328, 0.081, -12.324], [-4.151, 0.897, -12.093], [-0.003, 6.657, -9.388], [-5.031, 6.645, -9.378], [-2.518, 3.094, -9.385], [-2.516, 6.655, -9.39], [0.006, 3.085, -9.375], [-5.031, 3.099, -9.394], [1.25, 4.953, -9.37], [-6.294, 1.386, -9.372], [-1.255, 1.386, -9.364], [-3.772, 4.943, -9.371], [-3.783, 1.394, -9.351], [-1.254, 4.945, -9.358], [-2.517, 0.029, -8.121], [-2.515, 3.588, -8.121], [0.0, 0.031, -8.116], [-1.259, 0.865, -8.115], [-5.035, 3.59, -8.128], [0.001, 3.589, -8.116], [-3.775, 4.423, -8.121], [1.258, 4.426, -8.119], [-5.037, 0.028, -8.123], [-6.294, 0.868, -8.118], [-3.778, 0.86, -8.105], [-1.257, 4.422, -8.11], [0.002, 2.657, -6.917], [-5.037, 2.654, -6.928], [-0.002, 6.217, -6.921], [-2.516, 2.655, -6.92], [1.257, 5.354, -6.919], [-5.038, 6.217, -6.921], [-3.778, 5.354, -6.922], [-1.256, 1.792, -6.918], [-6.295, 1.792, -6.917], [-2.518, 6.216, -6.923], [-3.776, 1.793, -6.915], [-1.259, 5.353, -6.917], [0.0, 3.563, -5.658], [-2.52, 3.563, -5.658], [1.26, 4.45, -5.659], [-5.034, 3.56, -5.666], [-1.26, 4.451, -5.656], [-1.258, 0.888, -5.659], [-2.516, 7.12, -5.658], [-3.776, 0.894, -5.655], [-3.778, 4.451, -5.662], [-0.001, -0.003, -5.658], [-6.296, 0.887, -5.659], [-2.518, 0.001, -5.659], [-2.516, 2.67, -4.403], [1.258, 5.34, -4.401], [-1.258, 5.34, -4.4], [-0.002, 2.67, -4.402], [-5.037, 2.673, -4.405], [-1.259, 1.778, -4.404], [-3.777, 1.784, -4.4], [-5.036, 6.23, -4.401], [-2.519, 6.228, -4.401], [-0.0, 6.232, -4.402], [-3.779, 5.337, -4.403], [-6.295, 1.781, -4.402], [-2.518, 0.0, -3.147], [-1.259, 4.451, -3.147], [-2.518, 3.561, -3.147], [-3.777, 0.89, -3.147], [-7.553, 0.0, -3.147], [1.259, 4.451, -3.147], [0.0, 3.561, -3.147], [-1.259, 0.89, -3.147], [-5.036, 0.0, -3.147], [-3.777, 4.451, -3.147], [-5.036, 3.561, -3.147], [-6.294, 0.89, -3.147], [-1.259, 1.78, -1.888], [0.0, 6.231, -1.888], [-1.259, 5.341, -1.888], [-2.518, 2.67, -1.888], [-6.294, 1.78, -1.888], [-5.036, 6.231, -1.888], [1.259, 5.341, -1.888], [0.0, 2.67, -1.888], [-3.777, 1.78, -1.888], [-2.518, 6.231, -1.888], [-3.777, 5.341, -1.888], [-5.036, 2.67, -1.888], [0.0, 3.561, -0.629], [-1.259, 0.89, -0.629], [-2.518, 0.0, -0.629], [-1.259, 4.451, -0.629], [-5.036, 3.561, -0.629], [-6.294, 0.89, -0.629], [0.0, 0.0, -0.629], [1.259, 4.451, -0.629], [-2.518, 3.561, -0.629], [-3.777, 0.89, -0.629], [-5.036, 0.0, -0.629], [-3.777, 4.451, -0.629], [1.259, 5.341, 0.629], [0.0, 2.67, 0.629], [-1.259, 1.78, 0.629], [0.0, 6.231, 0.629], [-3.777, 5.341, 0.629], [-5.036, 2.67, 0.629], [-6.294, 1.78, 0.629], [-5.036, 6.231, 0.629], [-1.259, 5.341, 0.629], [-2.518, 2.67, 0.629], [-3.777, 1.78, 0.629], [-2.518, 6.231, 0.629], [-7.553, 0.0, 1.888], [1.259, 4.451, 1.888], [0.0, 3.561, 1.888], [-1.259, 0.89, 1.888], [-5.036, 0.0, 1.888], [-3.777, 4.451, 1.888], [-5.036, 3.561, 1.888], [-6.294, 0.89, 1.888], [-2.518, 0.0, 1.888], [-1.259, 4.451, 1.888], [-2.518, 3.561, 1.888], [-3.777, 0.89, 1.888], [-6.294, 1.78, 3.147], [-5.036, 6.231, 3.147], [1.259, 5.341, 3.147], [0.0, 2.67, 3.147], [-3.777, 1.78, 3.147], [-2.518, 6.231, 3.147], [-3.777, 5.341, 3.147], [-5.036, 2.67, 3.147], [-1.259, 1.78, 3.147], [0.0, 6.231, 3.147], [-1.259, 5.341, 3.147], [-2.518, 2.67, 3.147], [-3.777, 0.886, 4.398], [-2.52, -0.003, 4.403], [-6.293, 0.886, 4.4], [-1.261, 0.887, 4.4], [-3.779, 4.45, 4.402], [-2.518, 3.564, 4.4], [-0.002, 3.56, 4.403], [-5.034, -0.004, 4.404], [-1.259, 4.453, 4.402], [1.257, 4.452, 4.403], [-5.038, 3.562, 4.404], [-7.555, -0.001, 4.403], [-3.782, 1.782, 5.65], [-1.26, 1.781, 5.654], [-6.294, 1.776, 5.656], [-3.779, 5.342, 5.659], [-5.04, 2.669, 5.656], [-1.262, 5.343, 5.658], [-2.52, 6.23, 5.663], [0.003, 2.668, 5.661], [1.257, 5.344, 5.657], [-2.52, 2.667, 5.652], [-0.002, 6.232, 5.662], [-5.038, 6.232, 5.66], [-3.773, 4.432, 6.914], [-6.295, 0.878, 6.916], [-1.259, 4.434, 6.915], [-1.259, 0.878, 6.913], [-2.518, 0.018, 6.923], [-3.776, 0.884, 6.915], [-2.516, 3.568, 6.916], [1.26, 4.437, 6.912], [0.002, 3.572, 6.924], [-7.554, 0.016, 6.922], [-5.035, 3.574, 6.919], [-5.034, 0.017, 6.922], [-1.257, 5.365, 8.104], [-3.774, 5.366, 8.102], [1.26, 5.367, 8.105], [-6.292, 1.808, 8.108], [0.0, 6.2, 8.118], [-1.254, 1.804, 8.114], [-3.776, 1.806, 8.116], [-5.032, 6.2, 8.12], [-2.516, 2.634, 8.118], [0.003, 2.641, 8.128], [-5.033, 2.642, 8.122], [-2.514, 6.198, 8.121], [-6.285, 1.273, 9.354], [1.259, 4.818, 9.342], [-1.252, 4.811, 9.341], [-3.777, 4.809, 9.336], [-3.773, 1.284, 9.361], [-1.259, 1.276, 9.361], [0.0, 6.695, 9.387], [0.007, 3.104, 9.403], [-5.031, 6.691, 9.391], [-5.041, 3.11, 9.399], [-2.51, 3.111, 9.389], [-2.511, 6.691, 9.391], [-2.491, 5.067, 12.066], [1.239, 5.89, 12.305], [-4.79, 3.679, 12.344], [-6.312, 1.486, 12.499], [-0.307, 3.657, 12.774], [-2.593, 1.988, 12.837], [-0.963, 6.612, 13.702], [-4.034, 6.347, 13.93], [-4.856, 3.637, 14.941], [0.389, 2.073, 15.166], [-1.055, 4.319, 15.26], [1.296, 6.906, 15.434], [-2.717, 2.0, 15.603], [-5.002, 0.442, 15.779], [-3.268, 4.97, 16.66], [1.195, 4.662, 16.986], [0.441, 2.046, 17.849], [-1.842, 0.457, 18.094], [-3.288, 2.696, 18.211], [-1.018, 5.29, 18.382], [-4.985, 0.406, 18.502], [-4.748, 5.938, 18.747], [-5.497, 3.321, 19.61], [-1.042, 3.013, 19.934], [-1.818, 0.423, 20.817], [-1.586, 5.981, 20.989], [-5.591, 1.078, 21.168], [-3.252, 3.664, 21.343]]}, "structure_relaxed_in_r2scan": {"lattice_angstrom": [[2.518, 7.121, 0.0], [-7.553, 0.0, 0.0], [2.352, 1.953, 37.7]], "species": ["Pd", "Sn", "Pd", "Pd", "Sn", "Pd", "Sn", "Pd", "Sn", "Sn", "F", "F", "F", "F", "F", "F", "F", "F", "F", "F", "F", "F", "C", "C", "C", "C", "C", "C", "C", "C", "C", "C", "C", "C", "C", "C", "C", "C", "C", "C", "C", "C", "C", "C", "C", "C", "C", "C", "C", "C", "C", "C", "C", "C", "C", "C", "C", "C", "C", "C", "C", "C", "C", "C", "C", "C", "C", "C", "C", "C", "C", "C", "C", "C", "C", "C", "C", "C", "C", "C", "C", "C", "C", "C", "C", "C", "C", "C", "C", "C", "C", "C", "C", "C", "C", "C", "C", "C", "C", "C", "C", "C", "C", "C", "C", "C", "C", "C", "C", "C", "C", "C", "C", "C", "C", "C", "C", "C", "C", "C", "C", "C", "C", "C", "C", "C", "C", "C", "C", "C", "C", "C", "C", "C", "C", "C", "C", "C", "C", "C", "C", "C", "C", "C", "C", "C", "C", "C", "C", "C", "C", "C", "C", "C", "C", "C", "C", "C", "C", "C", "C", "C", "C", "C", "C", "C", "C", "C", "C", "C", "C", "C", "C", "C", "C", "C", "C", "C", "C", "C", "C", "C", "C", "C", "C", "C", "C", "C", "C", "C", "F", "F", "F", "F", "F", "F", "F", "F", "F", "F", "F", "F", "Sn", "Sn", "Pd", "Sn", "Pd", "Sn", "Pd", "Pd", "Sn", "Pd", "Sn", "Sn", "Pd", "Sn", "Pd", "Pd", "Sn", "Pd", "Sn", "Sn", "Pd", "Sn", "Pd", "Pd", "Sn", "Pd", "Sn", "Sn"], "cartesian_positions_angstrom": [[0.468, 3.908, -15.726], [-1.839, 2.33, -15.578], [-0.132, 6.747, -14.587], [-3.186, 6.539, -14.372], [-4.096, 4.015, -13.342], [-6.34, 2.256, -13.341], [-0.258, 4.473, -13.063], [-1.808, 2.266, -13.001], [-0.374, -0.0, -12.888], [-4.117, 0.872, -12.677], [-0.004, 6.656, -9.373], [-5.034, 6.658, -9.372], [-2.517, 3.095, -9.374], [-2.515, 6.653, -9.37], [-0.002, 3.088, -9.369], [-5.033, 3.098, -9.372], [1.26, 4.942, -9.355], [-6.297, 1.38, -9.357], [-1.256, 1.381, -9.355], [-3.776, 4.942, -9.358], [-3.78, 1.39, -9.347], [-1.26, 4.944, -9.356], [-2.519, 0.03, -8.123], [-2.518, 3.589, -8.125], [0.0, 0.03, -8.123], [-1.259, 0.864, -8.118], [-5.035, 3.59, -8.123], [0.0, 3.588, -8.123], [-3.776, 4.425, -8.121], [1.259, 4.423, -8.118], [-5.035, 0.031, -8.122], [-6.295, 0.866, -8.118], [-3.777, 0.866, -8.113], [-1.258, 4.423, -8.119], [-0.001, 2.657, -6.922], [-5.036, 2.657, -6.922], [-0.0, 6.218, -6.925], [-2.517, 2.659, -6.923], [1.258, 5.353, -6.922], [-5.036, 6.218, -6.924], [-3.776, 5.354, -6.922], [-1.26, 1.793, -6.92], [-6.295, 1.793, -6.92], [-2.517, 6.218, -6.925], [-3.776, 1.794, -6.917], [-1.258, 5.353, -6.922], [0.0, 3.562, -5.664], [-2.518, 3.563, -5.665], [1.259, 4.451, -5.664], [-5.035, 3.562, -5.665], [-1.259, 4.45, -5.666], [-1.259, 0.889, -5.664], [-2.517, 7.122, -5.667], [-3.776, 0.89, -5.662], [-3.777, 4.452, -5.665], [-0.0, 0.0, -5.665], [-6.294, 0.89, -5.664], [-2.518, -0.0, -5.666], [-2.517, 2.671, -4.407], [1.258, 5.341, -4.406], [-1.259, 5.34, -4.407], [-0.001, 2.67, -4.406], [-5.036, 2.67, -4.407], [-1.259, 1.779, -4.406], [-3.776, 1.781, -4.405], [-5.035, 6.231, -4.406], [-2.517, 6.232, -4.407], [-0.001, 6.231, -4.407], [-3.776, 5.341, -4.406], [-6.295, 1.78, -4.406], [-2.518, 0.0, -3.147], [-1.259, 4.451, -3.147], [-2.518, 3.561, -3.147], [-3.777, 0.89, -3.147], [-7.553, 0.0, -3.147], [1.259, 4.451, -3.147], [0.0, 3.561, -3.147], [-1.259, 0.89, -3.147], [-5.036, 0.0, -3.147], [-3.777, 4.451, -3.147], [-5.036, 3.561, -3.147], [-6.294, 0.89, -3.147], [-1.259, 1.78, -1.888], [0.0, 6.231, -1.888], [-1.259, 5.341, -1.888], [-2.518, 2.67, -1.888], [-6.294, 1.78, -1.888], [-5.036, 6.231, -1.888], [1.259, 5.341, -1.888], [0.0, 2.67, -1.888], [-3.777, 1.78, -1.888], [-2.518, 6.231, -1.888], [-3.777, 5.341, -1.888], [-5.036, 2.67, -1.888], [0.0, 3.561, -0.629], [-1.259, 0.89, -0.629], [-2.518, 0.0, -0.629], [-1.259, 4.451, -0.629], [-5.036, 3.561, -0.629], [-6.294, 0.89, -0.629], [0.0, 0.0, -0.629], [1.259, 4.451, -0.629], [-2.518, 3.561, -0.629], [-3.777, 0.89, -0.629], [-5.036, 0.0, -0.629], [-3.777, 4.451, -0.629], [1.259, 5.341, 0.629], [0.0, 2.67, 0.629], [-1.259, 1.78, 0.629], [0.0, 6.231, 0.629], [-3.777, 5.341, 0.629], [-5.036, 2.67, 0.629], [-6.294, 1.78, 0.629], [-5.036, 6.231, 0.629], [-1.259, 5.341, 0.629], [-2.518, 2.67, 0.629], [-3.777, 1.78, 0.629], [-2.518, 6.231, 0.629], [-7.553, 0.0, 1.888], [1.259, 4.451, 1.888], [0.0, 3.561, 1.888], [-1.259, 0.89, 1.888], [-5.036, 0.0, 1.888], [-3.777, 4.451, 1.888], [-5.036, 3.561, 1.888], [-6.294, 0.89, 1.888], [-2.518, 0.0, 1.888], [-1.259, 4.451, 1.888], [-2.518, 3.561, 1.888], [-3.777, 0.89, 1.888], [-6.294, 1.78, 3.147], [-5.036, 6.231, 3.147], [1.259, 5.341, 3.147], [0.0, 2.67, 3.147], [-3.777, 1.78, 3.147], [-2.518, 6.231, 3.147], [-3.777, 5.341, 3.147], [-5.036, 2.67, 3.147], [-1.259, 1.78, 3.147], [0.0, 6.231, 3.147], [-1.259, 5.341, 3.147], [-2.518, 2.67, 3.147], [-3.776, 0.891, 4.406], [-2.518, -0.001, 4.407], [-6.295, 0.889, 4.405], [-1.26, 0.891, 4.406], [-3.777, 4.45, 4.405], [-2.518, 3.56, 4.407], [-0.0, 3.561, 4.406], [-5.035, 0.0, 4.406], [-1.259, 4.451, 4.406], [1.259, 4.451, 4.405], [-5.036, 3.56, 4.407], [-7.554, -0.0, 4.406], [-3.778, 1.781, 5.664], [-1.258, 1.782, 5.663], [-6.294, 1.78, 5.662], [-3.777, 5.341, 5.663], [-5.037, 2.67, 5.665], [-1.26, 5.341, 5.664], [-2.518, 6.23, 5.665], [0.001, 2.671, 5.665], [1.26, 5.34, 5.663], [-2.518, 2.669, 5.666], [0.0, 6.229, 5.664], [-5.035, 6.23, 5.665], [-3.776, 4.438, 6.918], [-6.295, 0.878, 6.919], [-1.259, 4.438, 6.919], [-1.26, 0.878, 6.919], [-2.518, 0.012, 6.923], [-3.776, 0.878, 6.92], [-2.517, 3.573, 6.924], [1.259, 4.438, 6.92], [-0.0, 3.574, 6.924], [-7.554, 0.014, 6.923], [-5.035, 3.574, 6.924], [-5.035, 0.014, 6.923], [-1.258, 5.367, 8.116], [-3.777, 5.367, 8.114], [1.259, 5.366, 8.116], [-6.294, 1.806, 8.115], [0.0, 6.201, 8.122], [-1.258, 1.806, 8.116], [-3.778, 1.806, 8.118], [-5.036, 6.202, 8.122], [-2.518, 2.639, 8.124], [0.001, 2.642, 8.125], [-5.036, 2.643, 8.125], [-2.518, 6.2, 8.121], [-6.291, 1.282, 9.349], [1.259, 4.844, 9.351], [-1.256, 4.843, 9.35], [-3.779, 4.844, 9.349], [-3.778, 1.286, 9.354], [-1.259, 1.282, 9.351], [0.002, 6.691, 9.373], [0.002, 3.135, 9.375], [-5.037, 6.692, 9.374], [-5.038, 3.136, 9.375], [-2.519, 3.129, 9.375], [-2.519, 6.69, 9.374], [-2.531, 5.127, 12.602], [1.271, 6.008, 12.803], [-4.842, 3.745, 12.902], [-6.376, 1.534, 12.966], [-0.305, 3.746, 13.24], [-2.55, 1.988, 13.231], [-0.953, 6.596, 14.277], [-4.006, 6.386, 14.489], [-4.818, 3.675, 15.48], [0.428, 2.098, 15.625], [-1.026, 4.33, 15.775], [1.312, 6.95, 15.928], [-2.641, 2.078, 16.029], [-4.952, 0.51, 16.282], [-3.246, 4.966, 17.23], [1.192, 4.696, 17.49], [0.434, 2.044, 18.309], [-1.808, 0.425, 18.596], [-3.285, 2.647, 18.676], [-1.018, 5.317, 18.918], [-5.01, 0.417, 19.003], [-4.734, 5.918, 19.29], [-5.493, 3.268, 20.109], [-1.058, 2.999, 20.36], [-1.869, 0.335, 21.32], [-1.658, 5.887, 21.558], [-5.616, 1.012, 21.677], [-3.272, 3.633, 21.825]]}}, {"contact_face": "(111)", "contact_strains_percent": [4.5, -2.6], "area_angstrom2": 53.8, "formula": "C168F24Pd18Sn20", "electron_barrier_eV": 0.88, "hole_barrier_eV": 4.42, "interface_energy_J_per_m2": -3.77, "k_mesh": [4, 4, 1], "largest_force_eV_per_angstrom": 0.285, "relaxation_settled": true, "thickest_mixed_layer_angstrom": 0.0, "contact_atoms": 38, "contact_atoms_over_3.6_angstrom_from_the_semiconductors": 38, "structure_from_the_learned_potential": {"lattice_angstrom": [[-2.518, 7.121, 0.0], [-7.553, 0.0, 0.0], [3.958, -3.203, 36.617]], "species": ["Pd", "Sn", "Pd", "Pd", "Sn", "Pd", "Sn", "Pd", "Sn", "Sn", "F", "F", "F", "F", "F", "F", "F", "F", "F", "F", "F", "F", "C", "C", "C", "C", "C", "C", "C", "C", "C", "C", "C", "C", "C", "C", "C", "C", "C", "C", "C", "C", "C", "C", "C", "C", "C", "C", "C", "C", "C", "C", "C", "C", "C", "C", "C", "C", "C", "C", "C", "C", "C", "C", "C", "C", "C", "C", "C", "C", "C", "C", "C", "C", "C", "C", "C", "C", "C", "C", "C", "C", "C", "C", "C", "C", "C", "C", "C", "C", "C", "C", "C", "C", "C", "C", "C", "C", "C", "C", "C", "C", "C", "C", "C", "C", "C", "C", "C", "C", "C", "C", "C", "C", "C", "C", "C", "C", "C", "C", "C", "C", "C", "C", "C", "C", "C", "C", "C", "C", "C", "C", "C", "C", "C", "C", "C", "C", "C", "C", "C", "C", "C", "C", "C", "C", "C", "C", "C", "C", "C", "C", "C", "C", "C", "C", "C", "C", "C", "C", "C", "C", "C", "C", "C", "C", "C", "C", "C", "C", "C", "C", "C", "C", "C", "C", "C", "C", "C", "C", "C", "C", "C", "C", "C", "C", "C", "C", "C", "C", "F", "F", "F", "F", "F", "F", "F", "F", "F", "F", "F", "F", "Sn", "Sn", "Pd", "Sn", "Pd", "Sn", "Pd", "Pd", "Sn", "Pd", "Sn", "Sn", "Pd", "Sn", "Pd", "Pd", "Sn", "Pd", "Sn", "Sn", "Pd", "Sn", "Pd", "Pd", "Sn", "Pd", "Sn", "Sn"], "cartesian_positions_angstrom": [[-1.583, 0.252, -15.188], [-3.824, 1.905, -14.961], [-6.659, 1.768, -13.946], [-7.931, 4.578, -13.721], [-3.029, 4.572, -12.852], [-5.364, 6.176, -12.792], [-1.308, 1.228, -12.507], [-3.892, 1.936, -12.366], [-7.99, 6.895, -12.329], [-5.961, 3.656, -12.08], [-6.289, 1.343, -9.386], [-8.818, 4.911, -9.401], [-3.773, 1.354, -9.386], [-5.036, 6.632, -9.37], [-3.778, 4.913, -9.378], [-7.54, 3.058, -9.364], [-1.263, 1.364, -9.384], [-6.286, 4.921, -9.372], [-2.514, 6.623, -9.367], [-2.523, 3.068, -9.371], [-7.549, 6.608, -9.349], [-5.043, 3.049, -9.334], [-8.812, 4.421, -8.13], [-6.295, 0.856, -8.118], [-7.552, 3.583, -8.113], [-1.26, 0.863, -8.123], [-7.554, 0.024, -8.116], [-3.776, 4.418, -8.116], [-2.516, 3.584, -8.122], [-3.774, 0.861, -8.121], [-2.516, 0.026, -8.116], [-6.297, 4.42, -8.116], [-5.034, 0.026, -8.107], [-5.04, 3.59, -8.098], [-8.812, 5.348, -6.924], [-3.776, 5.355, -6.916], [-2.517, 6.219, -6.916], [-1.258, 1.79, -6.922], [-7.555, 2.654, -6.915], [-6.294, 1.789, -6.92], [-3.776, 1.794, -6.918], [-5.038, 6.218, -6.916], [-2.515, 2.657, -6.923], [-7.558, 6.217, -6.912], [-6.299, 5.354, -6.919], [-5.035, 2.655, -6.91], [-6.298, 0.883, -5.657], [-8.813, 4.443, -5.666], [-7.55, 3.554, -5.658], [-3.778, 4.457, -5.657], [-1.261, 0.892, -5.662], [-3.774, 0.89, -5.656], [-5.033, -0.005, -5.654], [-2.525, 3.557, -5.659], [-7.562, -0.003, -5.657], [-5.034, 3.562, -5.656], [-5.032, 7.116, -5.658], [-6.295, 4.45, -5.659], [-8.813, 5.335, -4.404], [-3.777, 5.341, -4.4], [-2.52, 2.666, -4.403], [-7.551, 2.668, -4.402], [-2.516, 6.23, -4.404], [-6.293, 1.778, -4.404], [-7.553, 6.227, -4.398], [-1.259, 1.78, -4.407], [-3.782, 1.783, -4.399], [-5.038, 6.229, -4.4], [-6.294, 5.336, -4.404], [-5.04, 2.674, -4.402], [-7.553, 3.561, -3.147], [-1.259, 0.89, -3.147], [-5.036, 0.0, -3.147], [-8.812, 4.451, -3.147], [-5.036, 3.561, -3.147], [-6.294, 0.89, -3.147], [-2.518, 0.0, -3.147], [-6.294, 4.451, -3.147], [-2.518, 3.561, -3.147], [-3.777, 0.89, -3.147], [0.0, 0.0, -3.147], [-3.777, 4.451, -3.147], [-6.294, 5.341, -1.888], [-7.553, 2.67, -1.888], [-3.777, 1.78, -1.888], [-7.553, 6.231, -1.888], [-3.777, 5.341, -1.888], [-5.036, 2.67, -1.888], [-1.259, 1.78, -1.888], [-5.036, 6.231, -1.888], [-8.812, 5.341, -1.888], [-2.518, 2.67, -1.888], [-6.294, 1.78, -1.888], [-2.518, 6.231, -1.888], [-2.518, 0.0, -0.629], [-6.294, 4.451, -0.629], [-2.518, 3.561, -0.629], [-3.777, 0.89, -0.629], [-7.553, 0.0, -0.629], [-3.777, 4.451, -0.629], [-7.553, 3.561, -0.629], [-1.259, 0.89, -0.629], [-5.036, 0.0, -0.629], [-8.812, 4.451, -0.629], [-5.036, 3.561, -0.629], [-6.294, 0.89, -0.629], [-1.259, 1.78, 0.629], [-5.036, 6.231, 0.629], [-8.812, 5.341, 0.629], [-2.518, 2.67, 0.629], [-6.294, 1.78, 0.629], [-2.518, 6.231, 0.629], [-6.294, 5.341, 0.629], [-7.553, 2.67, 0.629], [-3.777, 1.78, 0.629], [-7.553, 6.231, 0.629], [-3.777, 5.341, 0.629], [-5.036, 2.67, 0.629], [-7.553, 3.561, 1.888], [-1.259, 0.89, 1.888], [-5.036, 0.0, 1.888], [-8.812, 4.451, 1.888], [-5.036, 3.561, 1.888], [-6.294, 0.89, 1.888], [-2.518, 0.0, 1.888], [-6.294, 4.451, 1.888], [-2.518, 3.561, 1.888], [-3.777, 0.89, 1.888], [0.0, 0.0, 1.888], [-3.777, 4.451, 1.888], [-6.294, 5.341, 3.147], [-7.553, 2.67, 3.147], [-3.777, 1.78, 3.147], [-7.553, 6.231, 3.147], [-3.777, 5.341, 3.147], [-5.036, 2.67, 3.147], [-1.259, 1.78, 3.147], [-5.036, 6.231, 3.147], [-8.812, 5.341, 3.147], [-2.518, 2.67, 3.147], [-6.294, 1.78, 3.147], [-2.518, 6.231, 3.147], [-3.778, 4.449, 4.403], [-8.813, 4.448, 4.395], [-7.559, 0.003, 4.406], [-5.036, 3.558, 4.405], [-1.262, 0.894, 4.402], [-6.297, 0.891, 4.406], [-2.519, 0.001, 4.403], [-5.035, 0.001, 4.399], [-2.519, 3.561, 4.397], [-3.777, 0.892, 4.406], [-7.548, 3.563, 4.404], [-6.29, 4.451, 4.401], [-3.782, 5.342, 5.658], [-8.816, 5.342, 5.654], [-2.524, 6.233, 5.658], [-6.293, 1.783, 5.664], [-1.257, 1.788, 5.657], [-3.781, 1.781, 5.661], [-7.548, 2.674, 5.66], [-5.035, 2.676, 5.666], [-6.291, 5.344, 5.652], [-2.523, 2.676, 5.656], [-7.552, 6.233, 5.659], [-5.037, 6.235, 5.662], [-8.82, 4.441, 6.91], [-3.781, 4.44, 6.916], [-1.258, 0.879, 6.911], [-7.561, 3.578, 6.916], [-2.524, 3.574, 6.926], [-6.288, 0.879, 6.921], [-6.3, 4.441, 6.914], [-7.548, 0.016, 6.918], [-3.775, 0.878, 6.919], [-5.034, 0.01, 6.922], [-5.041, 3.577, 6.924], [-2.514, 0.015, 6.922], [-8.81, 5.368, 8.099], [-1.26, 1.817, 8.101], [-3.772, 5.372, 8.108], [-2.514, 6.202, 8.117], [-6.297, 1.816, 8.109], [-2.522, 2.64, 8.123], [-6.298, 5.373, 8.107], [-7.556, 6.208, 8.125], [-5.035, 2.646, 8.126], [-3.777, 1.804, 8.12], [-7.553, 2.648, 8.117], [-5.032, 6.198, 8.12], [-8.821, 4.831, 9.348], [-3.758, 4.844, 9.354], [-1.259, 1.28, 9.345], [-6.31, 1.288, 9.359], [-6.302, 4.848, 9.359], [-2.514, 3.134, 9.385], [-3.766, 1.278, 9.365], [-5.035, 3.143, 9.393], [-7.562, 6.706, 9.396], [-2.524, 6.697, 9.382], [-7.57, 3.137, 9.388], [-5.021, 6.69, 9.384], [-7.752, 1.825, 12.055], [-8.247, 5.692, 12.306], [-2.276, 3.519, 12.342], [-4.851, 4.239, 12.505], [-3.313, 6.416, 12.759], [-3.124, 0.892, 12.855], [-5.787, 0.886, 13.7], [-7.059, 3.694, 13.93], [-2.329, 3.566, 14.94], [-4.576, 5.219, 15.165], [-0.424, 0.206, 15.252], [-7.271, 5.978, 15.433], [-3.164, 1.004, 15.612], [-5.394, 2.636, 15.778], [-8.104, 2.505, 16.663], [-9.425, 5.323, 16.986], [-4.589, 5.16, 17.849], [-6.85, 6.781, 18.096], [-2.702, 1.769, 18.217], [-7.053, 0.494, 18.385], [-5.43, 2.608, 18.501], [-7.685, 4.227, 18.746], [-2.854, 4.062, 19.612], [-4.172, 6.874, 19.938], [-6.875, 6.748, 20.82], [-6.591, 1.262, 20.994], [-5.001, 3.408, 21.164], [-1.778, 2.058, 21.338]]}, "structure_relaxed_in_r2scan": {"lattice_angstrom": [[-2.518, 7.121, 0.0], [-7.553, 0.0, 0.0], [3.92, -3.195, 37.687]], "species": ["Pd", "Sn", "Pd", "Pd", "Sn", "Pd", "Sn", "Pd", "Sn", "Sn", "F", "F", "F", "F", "F", "F", "F", "F", "F", "F", "F", "F", "C", "C", "C", "C", "C", "C", "C", "C", "C", "C", "C", "C", "C", "C", "C", "C", "C", "C", "C", "C", "C", "C", "C", "C", "C", "C", "C", "C", "C", "C", "C", "C", "C", "C", "C", "C", "C", "C", "C", "C", "C", "C", "C", "C", "C", "C", "C", "C", "C", "C", "C", "C", "C", "C", "C", "C", "C", "C", "C", "C", "C", "C", "C", "C", "C", "C", "C", "C", "C", "C", "C", "C", "C", "C", "C", "C", "C", "C", "C", "C", "C", "C", "C", "C", "C", "C", "C", "C", "C", "C", "C", "C", "C", "C", "C", "C", "C", "C", "C", "C", "C", "C", "C", "C", "C", "C", "C", "C", "C", "C", "C", "C", "C", "C", "C", "C", "C", "C", "C", "C", "C", "C", "C", "C", "C", "C", "C", "C", "C", "C", "C", "C", "C", "C", "C", "C", "C", "C", "C", "C", "C", "C", "C", "C", "C", "C", "C", "C", "C", "C", "C", "C", "C", "C", "C", "C", "C", "C", "C", "C", "C", "C", "C", "C", "C", "C", "C", "C", "F", "F", "F", "F", "F", "F", "F", "F", "F", "F", "F", "F", "Sn", "Sn", "Pd", "Sn", "Pd", "Sn", "Pd", "Pd", "Sn", "Pd", "Sn", "Sn", "Pd", "Sn", "Pd", "Pd", "Sn", "Pd", "Sn", "Sn", "Pd", "Sn", "Pd", "Pd", "Sn", "Pd", "Sn", "Sn"], "cartesian_positions_angstrom": [[-1.6, 0.273, -15.713], [-3.86, 1.921, -15.565], [-6.678, 1.782, -14.569], [-7.895, 4.593, -14.364], [-3.029, 4.617, -13.329], [-5.431, 6.146, -13.331], [-1.321, 1.158, -13.054], [-3.92, 1.874, -12.987], [-8.09, 6.88, -12.876], [-6.0, 3.59, -12.666], [-6.294, 1.358, -9.367], [-8.821, 4.921, -9.364], [-3.776, 1.359, -9.369], [-5.032, 6.641, -9.359], [-3.779, 4.928, -9.364], [-7.55, 3.075, -9.357], [-1.261, 1.365, -9.362], [-6.292, 4.918, -9.363], [-2.519, 6.63, -9.357], [-2.518, 3.075, -9.358], [-7.55, 6.644, -9.354], [-5.034, 3.073, -9.351], [-8.814, 4.422, -8.118], [-6.295, 0.862, -8.119], [-7.554, 3.587, -8.116], [-1.258, 0.863, -8.117], [-7.554, 0.026, -8.119], [-3.777, 4.424, -8.119], [-2.519, 3.586, -8.118], [-3.775, 0.863, -8.121], [-2.516, 0.027, -8.117], [-6.294, 4.421, -8.116], [-5.035, 0.03, -8.112], [-5.034, 3.587, -8.112], [-8.812, 5.355, -6.92], [-3.776, 5.354, -6.92], [-2.518, 6.219, -6.92], [-1.259, 1.793, -6.919], [-7.553, 2.658, -6.918], [-6.294, 1.794, -6.921], [-3.776, 1.792, -6.921], [-5.035, 6.218, -6.92], [-2.518, 2.657, -6.919], [-7.553, 6.219, -6.917], [-6.294, 5.354, -6.919], [-5.035, 2.658, -6.916], [-6.294, 0.89, -5.664], [-8.812, 4.45, -5.663], [-7.553, 3.562, -5.662], [-3.776, 4.45, -5.663], [-1.258, 0.889, -5.663], [-3.776, 0.89, -5.664], [-5.035, 0.001, -5.662], [-2.517, 3.561, -5.663], [-7.552, 0.0, -5.664], [-5.035, 3.561, -5.66], [-5.035, 7.121, -5.663], [-6.294, 4.45, -5.662], [-8.812, 5.341, -4.406], [-3.776, 5.341, -4.405], [-2.517, 2.67, -4.406], [-7.553, 2.67, -4.405], [-2.518, 6.231, -4.406], [-6.294, 1.78, -4.406], [-7.553, 6.231, -4.405], [-1.258, 1.78, -4.406], [-3.776, 1.78, -4.406], [-5.035, 6.231, -4.405], [-6.294, 5.341, -4.405], [-5.035, 2.669, -4.404], [-7.553, 3.561, -3.147], [-1.259, 0.89, -3.147], [-5.036, 0.0, -3.147], [-8.812, 4.451, -3.147], [-5.036, 3.561, -3.147], [-6.294, 0.89, -3.147], [-2.518, 0.0, -3.147], [-6.294, 4.451, -3.147], [-2.518, 3.561, -3.147], [-3.777, 0.89, -3.147], [0.0, 0.0, -3.147], [-3.777, 4.451, -3.147], [-6.294, 5.341, -1.888], [-7.553, 2.67, -1.888], [-3.777, 1.78, -1.888], [-7.553, 6.231, -1.888], [-3.777, 5.341, -1.888], [-5.036, 2.67, -1.888], [-1.259, 1.78, -1.888], [-5.036, 6.231, -1.888], [-8.812, 5.341, -1.888], [-2.518, 2.67, -1.888], [-6.294, 1.78, -1.888], [-2.518, 6.231, -1.888], [-2.518, 0.0, -0.629], [-6.294, 4.451, -0.629], [-2.518, 3.561, -0.629], [-3.777, 0.89, -0.629], [-7.553, 0.0, -0.629], [-3.777, 4.451, -0.629], [-7.553, 3.561, -0.629], [-1.259, 0.89, -0.629], [-5.036, 0.0, -0.629], [-8.812, 4.451, -0.629], [-5.036, 3.561, -0.629], [-6.294, 0.89, -0.629], [-1.259, 1.78, 0.629], [-5.036, 6.231, 0.629], [-8.812, 5.341, 0.629], [-2.518, 2.67, 0.629], [-6.294, 1.78, 0.629], [-2.518, 6.231, 0.629], [-6.294, 5.341, 0.629], [-7.553, 2.67, 0.629], [-3.777, 1.78, 0.629], [-7.553, 6.231, 0.629], [-3.777, 5.341, 0.629], [-5.036, 2.67, 0.629], [-7.553, 3.561, 1.888], [-1.259, 0.89, 1.888], [-5.036, 0.0, 1.888], [-8.812, 4.451, 1.888], [-5.036, 3.561, 1.888], [-6.294, 0.89, 1.888], [-2.518, 0.0, 1.888], [-6.294, 4.451, 1.888], [-2.518, 3.561, 1.888], [-3.777, 0.89, 1.888], [0.0, 0.0, 1.888], [-3.777, 4.451, 1.888], [-6.294, 5.341, 3.147], [-7.553, 2.67, 3.147], [-3.777, 1.78, 3.147], [-7.553, 6.231, 3.147], [-3.777, 5.341, 3.147], [-5.036, 2.67, 3.147], [-1.259, 1.78, 3.147], [-5.036, 6.231, 3.147], [-8.812, 5.341, 3.147], [-2.518, 2.67, 3.147], [-6.294, 1.78, 3.147], [-2.518, 6.231, 3.147], [-3.776, 4.451, 4.405], [-8.811, 4.451, 4.405], [-7.553, -0.001, 4.406], [-5.036, 3.561, 4.406], [-1.258, 0.89, 4.405], [-6.294, 0.89, 4.405], [-2.518, 0.0, 4.406], [-5.036, -0.002, 4.406], [-2.517, 3.562, 4.405], [-3.777, 0.889, 4.405], [-7.553, 3.56, 4.406], [-6.295, 4.45, 4.405], [-3.776, 5.341, 5.664], [-8.812, 5.34, 5.662], [-2.517, 6.23, 5.664], [-6.294, 1.78, 5.662], [-1.259, 1.781, 5.661], [-3.777, 1.781, 5.662], [-7.553, 2.669, 5.663], [-5.035, 2.67, 5.663], [-6.294, 5.34, 5.662], [-2.518, 2.67, 5.662], [-7.553, 6.229, 5.664], [-5.035, 6.23, 5.663], [-8.812, 4.438, 6.919], [-3.778, 4.439, 6.92], [-1.26, 0.878, 6.918], [-7.553, 3.574, 6.92], [-2.519, 3.574, 6.92], [-6.293, 0.877, 6.918], [-6.294, 4.438, 6.92], [-7.554, 0.014, 6.92], [-3.777, 0.877, 6.918], [-5.034, 0.011, 6.922], [-5.035, 3.572, 6.922], [-2.518, 0.012, 6.92], [-8.812, 5.369, 8.113], [-1.262, 1.807, 8.113], [-3.776, 5.368, 8.118], [-2.518, 6.204, 8.119], [-6.295, 1.807, 8.114], [-2.519, 2.644, 8.119], [-6.292, 5.368, 8.116], [-7.552, 6.2, 8.119], [-5.037, 2.643, 8.121], [-3.778, 1.808, 8.117], [-7.555, 2.641, 8.116], [-5.034, 6.205, 8.121], [-8.811, 4.859, 9.354], [-3.78, 4.853, 9.357], [-1.268, 1.291, 9.352], [-6.297, 1.296, 9.356], [-6.294, 4.86, 9.359], [-2.512, 3.139, 9.368], [-3.779, 1.301, 9.358], [-5.044, 3.143, 9.368], [-7.551, 6.697, 9.368], [-2.512, 6.704, 9.366], [-7.552, 3.139, 9.364], [-5.03, 6.702, 9.369], [-7.712, 1.867, 12.618], [-8.129, 5.702, 12.811], [-2.227, 3.59, 12.903], [-4.824, 4.297, 12.97], [-3.234, 6.43, 13.244], [-3.124, 0.843, 13.229], [-5.794, 0.874, 14.286], [-7.012, 3.684, 14.493], [-2.289, 3.545, 15.482], [-4.543, 5.194, 15.627], [-0.405, 0.187, 15.777], [-7.224, 5.979, 15.932], [-3.065, 0.96, 16.028], [-5.313, 2.616, 16.287], [-8.097, 2.493, 17.229], [-9.391, 5.341, 17.491], [-4.591, 5.17, 18.312], [-6.864, 6.746, 18.597], [-2.745, 1.76, 18.674], [-7.024, 0.51, 18.918], [-5.421, 2.64, 19.006], [-7.697, 4.214, 19.291], [-2.893, 4.046, 20.111], [-4.19, 6.899, 20.358], [-6.97, 6.774, 21.32], [-6.701, 1.307, 21.556], [-5.063, 3.413, 21.678], [-1.809, 2.075, 21.828]]}}], "notes_on_the_results": {"notes": ["the search could add or remove atoms at the chemical potentials given, as if from a reservoir, and the interface energy includes what that gained; had the two crystals been their only source, with pure elements left over, the same cells would give −3.60 J/m², or less if those elements reacted in turn"]}, "run_times": ["structure search with the learned potential PET-MAD, 2 runs (230 atoms): 1,147 to 1,588 s each on 16 vCPUs (AMD EPYC, Intel Xeon).", "r²SCAN relaxation in our DFT code, 2 runs (230 atoms): 630 to 754 s each on 16 vCPUs (AMD EPYC).", "r²SCAN single point in our DFT code, 2 runs (230 atoms): 797 to 862 s each on 16 vCPUs (AMD EPYC)."]}